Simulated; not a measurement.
{"conductor": "Ag (fcc)", "space_group": "Fm-3m (225)", "shape": "a free-standing (111) film", "atoms_in_the_bare_cut's_repeat": "Ag3", "cover_on_the_upper_face": "O", "nominal_thickness_nm_at_r²SCAN's_lattice": 0.71, "series": ["The (111) films of Ag (fcc), with O on the upper face", "Covers on the 0.71 nm (111) film of Ag (fcc)"], "about": "The ballistic conductance counts the channels that are open along the current, with the atoms at rest. It's the most that this perfect periodic structure could pass, with ideal contacts, and isn't a resistivity: a real line conducts far less once it's longer than a mean free path, and roughness can scatter its surface's states most.", "method": "Plane-wave PAW DFT in VASP, in r²SCAN, PBEsol and RPBE, at 450 eV, with the datasets O and Ag, about 13 Å of vacuum and no dipole correction. The structure is r²SCAN's, and in PBEsol and RPBE it's scaled evenly to that method's own bulk volume, without being relaxed again. The self-consistent run, which gives the work function, has a Gaussian smearing of 0.06 eV, and k-points that span 96 Å or more. In its fixed potential we took the bands and their slopes at 1144 k-points in r²SCAN, on a mesh that is 3 times as fine near the Fermi level. Our own script then continued each level linearly across its cell of that mesh, found the chemical potential at 300 K, and averaged the number of open channels over the electrons' energies. The bulk's values are calculated likewise, along the same direction. The nominal thickness is that of a layer that holds the conductor's atoms at the bulk's mean volume for an atom. The adsorption energy is over the bare film and half of a molecule of O2, at 0 K and with no zero-point energy, so a negative one binds. 1 fΩ m² is 10⁻¹⁵ Ω m², and one quantum is 77.5 µS.", "structure_found_by": "It's a flat cut through the crystal. It keeps r²SCAN's bulk lattice along its plane, in the shortest repeat. PBEsol relaxed all its atoms, both as cut and from a shaken start with no symmetry. The shaken one ended no lower, to within 4 meV, so r²SCAN then relaxed the other. Longer repeats and other packings weren't searched, so it needn't be the lowest form, and a real film might reconstruct or break up. One O atom in each 2 of those repeats was then set on the upper face at 6 places in turn, and the whole film was shaken and relaxed in PBEsol. Those ended up to 0.11 eV apart, and r²SCAN relaxed the lowest, in any symmetry that it nearly had and that cost it no energy. It did the same for the next that was over 0.02 eV higher, and this is the lower of the two. Other coverages, other orders and starts beneath the face weren't tried. The cover has one atom in every 2 repeats of the bare film, or 6.9 per nm². It's perfectly ordered, so it changes the bands but scatters nothing. Its atoms lie 2.9 Å apart, in rows that are 5.0 Å apart and run at 60° to [10-1] and 30° to [1-21]. r²SCAN's relaxation has 0.1 eV of smearing, and k-points that span 40 Å or more. With those it also tried a start with parallel moments and one with mixed signs. The cell is 0.076 eV lower with moments, so it was relaxed again with them, and the other methods start from those. Each method's final run also started from larger moments, whose state is taken, with no further relaxation, if it's over 3 meV lower. Another magnetic order may be lower still.", "tests": "Our sums gave free electrons' exact conductance within 1% in one, two and three dimensions, but they can miscount at a node or a small gap, usually upwards, unless the mesh there is very fine. Several metals' bulk conductances are within about 1% of those that a second code, our DFT code, gave by another method, and CoSi's and CuAl2's within 3%. A finer mesh moved most tested bulks' by at most about 1%. In seven films, of Cu, Ru, Mo, NiAl, MoP, CoSi and NbAs, a cutoff of 600 eV, 5 Å more vacuum, denser k-points or a finer mesh for the bands moved r²SCAN's conductance by at most 1.1%, its excess energy by 0.4% and its work function by 0.03 eV (0.7%). ", "lab_check": "The conductance hasn't been checked against measurements. The work functions missed our check, on 24 clean faces of ten elements, in films of 1.5 nm or more, against Derry, Kern and Worth's recommended values (as arXiv:1902.07811 quotes them). On average r²SCAN's were 0.28 eV (5.9%) off, PBEsol's 0.20 eV (4.2%) and RPBE's 0.41 eV (8.7%), mostly too low, where our mark was 5%. Their changes between faces were 38 to 43% off, against a mark of 35%, though about 89% had the right sign.", "doubts": ["Some of these results are doubtful; see the notes after them."], "results": {"r²SCAN": {"ballistic_conductance_along": {"[10-1]": {"in_quanta_of_2e2_over_h_per_nm_of_width": 4.64, "per_area_of_the_cross_section_per_fOhm_m2": 0.505, "the_bulk's_per_fOhm_m2": 0.907, "over_the_bulk's": 0.557, "over_the_bare_film's": 0.528, "quanta_with_the_chemical_potential_shifted_by_eV": {"-0.2": 4.33, "-0.1": 4.65, "+0.1": 4.62, "+0.2": 5.01}, "percent_in_the_up_spin": 54, "conductivity_over_the_bulk's_if_all_states_had_one_lifetime": 0.32}, "[1-21]": {"in_quanta_of_2e2_over_h_per_nm_of_width": 5.39, "per_area_of_the_cross_section_per_fOhm_m2": 0.587, "the_bulk's_per_fOhm_m2": 0.868, "over_the_bulk's": 0.676, "over_the_bare_film's": 0.644, "quanta_with_the_chemical_potential_shifted_by_eV": {"-0.2": 4.96, "-0.1": 5.34, "+0.1": 5.63, "+0.2": 5.92}, "percent_in_the_up_spin": 56, "conductivity_over_the_bulk's_if_all_states_had_one_lifetime": 0.398}}, "density_of_states_at_the_chemical_potential_per_eV_and_atom_of_the_conductor": 0.415, "the_bulk's_density_of_states": 0.258, "mean_of_the_two_faces'_work_functions_eV": 5.49, "adsorption_energy_eV_per_atom": -0.06, "moments_in_the_atoms'_spheres_muB": {"least": 0.01, "most": 0.47, "sum": 0.68}}, "PBEsol": {"lengths_scaled_by": 0.9872, "ballistic_conductance_along": {"[10-1]": {"in_quanta_of_2e2_over_h_per_nm_of_width": 4.77, "per_area_of_the_cross_section_per_fOhm_m2": 0.527, "the_bulk's_per_fOhm_m2": 0.925, "over_the_bulk's": 0.569, "over_the_bare_film's": 0.533, "quanta_with_the_chemical_potential_shifted_by_eV": {"-0.2": 4.42, "-0.1": 4.8, "+0.1": 4.88, "+0.2": 4.86}, "percent_in_the_up_spin": 54, "conductivity_over_the_bulk's_if_all_states_had_one_lifetime": 0.299}, "[1-21]": {"in_quanta_of_2e2_over_h_per_nm_of_width": 5.67, "per_area_of_the_cross_section_per_fOhm_m2": 0.626, "the_bulk's_per_fOhm_m2": 0.886, "over_the_bulk's": 0.707, "over_the_bare_film's": 0.674, "quanta_with_the_chemical_potential_shifted_by_eV": {"-0.2": 5.06, "-0.1": 5.48, "+0.1": 5.61, "+0.2": 5.74}, "percent_in_the_up_spin": 55, "conductivity_over_the_bulk's_if_all_states_had_one_lifetime": 0.366}}, "density_of_states_at_the_chemical_potential_per_eV_and_atom_of_the_conductor": 0.539, "the_bulk's_density_of_states": 0.262, "mean_of_the_two_faces'_work_functions_eV": 5.57, "adsorption_energy_eV_per_atom": -0.06, "moments_in_the_atoms'_spheres_muB": {"least": 0.0, "most": 0.35, "sum": 0.52}}, "RPBE": {"lengths_scaled_by": 1.0253, "ballistic_conductance_along": {"[10-1]": {"in_quanta_of_2e2_over_h_per_nm_of_width": 4.58, "per_area_of_the_cross_section_per_fOhm_m2": 0.487, "the_bulk's_per_fOhm_m2": 0.867, "over_the_bulk's": 0.562, "over_the_bare_film's": 0.537, "quanta_with_the_chemical_potential_shifted_by_eV": {"-0.2": 3.94, "-0.1": 4.44, "+0.1": 4.89, "+0.2": 4.97}, "percent_in_the_up_spin": 54, "conductivity_over_the_bulk's_if_all_states_had_one_lifetime": 0.3}, "[1-21]": {"in_quanta_of_2e2_over_h_per_nm_of_width": 5.31, "per_area_of_the_cross_section_per_fOhm_m2": 0.565, "the_bulk's_per_fOhm_m2": 0.829, "over_the_bulk's": 0.681, "over_the_bare_film's": 0.65, "quanta_with_the_chemical_potential_shifted_by_eV": {"-0.2": 4.58, "-0.1": 4.99, "+0.1": 5.83, "+0.2": 5.95}, "percent_in_the_up_spin": 55, "conductivity_over_the_bulk's_if_all_states_had_one_lifetime": 0.37}}, "density_of_states_at_the_chemical_potential_per_eV_and_atom_of_the_conductor": 0.555, "the_bulk's_density_of_states": 0.284, "mean_of_the_two_faces'_work_functions_eV": 5.32, "adsorption_energy_eV_per_atom": 0.26, "moments_in_the_atoms'_spheres_muB": {"least": 0.0, "most": 0.42, "sum": 0.58}}}, "agreement_on_the_conductance_per_area": {"[10-1]": {"range_across_methods_as_percent_of_their_mean": 8, "it_is": "below the bulk's in every method"}, "[1-21]": {"range_across_methods_as_percent_of_their_mean": 10, "it_is": "below the bulk's in every method"}}, "inside_the_film": {"about": "In r²SCAN. The shares of the conductance along [10-1] weigh each state by its projections on the atoms' spheres, which favour d orbitals.", "layers": 3, "spacings_of_the_top_layers_in_the_bulk_and_here_A": [[2.37, 2.358], [2.37, 2.343]], "the_cover": {"atoms_per_nm2": 6.9, "height_over_the_conductor's_highest_atom_A": 1.14, "bonds_within_1.25_times_its_shortest_A": {"Ag": [2.1, 2.11, 2.11]}, "percent_of_the_conductance": 13.3}, "percent_of_the_conductance_by_layer_from_the_top": [["Ag2", 23.0], ["Ag2", 31.5], ["Ag2", 32.2]]}, "structure_in_r²SCAN": {"repeat_A": [[4.3541, 2.5138, 0.0], [-1.4514, 2.5138, 0.0]], "currents'_directions": {"[10-1]": [1.0, 0.0, 0.0], "[1-21]": [0.0, -1.0, 0.0]}, "atoms_A": [["Ag", 2.78, 1.713, 7.566], ["Ag", 1.343, 0.884, 9.924], ["Ag", -0.072, 0.067, 12.194], ["Ag", 4.245, 4.235, 7.549], ["Ag", 2.786, 3.393, 9.878], ["Ag", 1.226, 2.492, 12.324], ["O", 2.831, 1.743, 13.462]], "their_moments_muB": [0.01, 0.0, 0.02, 0.0, 0.01, 0.14, 0.45]}, "notes_on_the_results": {"doubts": ["It has moments in r²SCAN, unlike the bulk in these runs. r²SCAN tends to overestimate a metal's moments, so they may be too large or spurious."]}, "run_times": ["r²SCAN relaxation of a bulk crystal, in VASP (1 atoms): 16 s on 16 vCPUs (Intel Xeon).", "r²SCAN bands of a bulk crystal, in VASP (1 atoms): 154 s on 16 vCPUs (AMD EPYC).", "PBEsol relaxation of a bulk crystal, in VASP, 2 runs (1 atoms): 5 to 8 s each on 16 vCPUs (Intel Xeon).", "PBEsol bands of a bulk crystal, in VASP (1 atoms): 69 s on 16 vCPUs (AMD EPYC).", "RPBE relaxation of a bulk crystal, in VASP, 2 runs (1 atoms): 6 to 12 s each on 16 vCPUs (Intel Xeon).", "RPBE bands of a bulk crystal, in VASP (1 atoms): 113 s on 16 vCPUs (Intel Xeon).", "PBEsol relaxation of a film, in VASP, 10 runs (3 to 7 atoms): 25 to 983 s each on 16 vCPUs (AMD EPYC, Intel Xeon).", "r²SCAN relaxation of a film, in VASP, 5 runs (3 to 7 atoms): 132 to 497 s each on 16 vCPUs (AMD EPYC, Intel Xeon).", "r²SCAN single point of a film, in VASP, 8 runs (3 to 7 atoms): 76 to 1,256 s each on 16 vCPUs (AMD EPYC, Intel Xeon).", "r²SCAN bands of a film, in VASP, 2 runs (3 to 7 atoms): 415 to 6,910 s each on 16 vCPUs (AMD EPYC).", "r²SCAN single point of a bulk crystal, in VASP (1 atoms): 225 s on 16 vCPUs (Intel Xeon).", "PBEsol bands of a film, in VASP, 2 runs (3 to 7 atoms): 233 to 3,379 s each on 16 vCPUs (AMD EPYC, Intel Xeon).", "PBEsol single point of a bulk crystal, in VASP (1 atoms): 108 s on 16 vCPUs (AMD EPYC).", "RPBE bands of a film, in VASP, 2 runs (3 to 7 atoms): 450 to 5,715 s each on 16 vCPUs (AMD EPYC, Intel Xeon).", "RPBE single point of a bulk crystal, in VASP (1 atoms): 124 s on 16 vCPUs (AMD EPYC).", "r²SCAN relaxation of a film, in VASP, which ended unfinished (7 atoms): 663 s on 16 vCPUs (Intel Xeon).", "r²SCAN relaxation of a molecule, in VASP, 2 runs (2 atoms): 24 to 63 s each on 16 vCPUs (AMD EPYC).", "r²SCAN single point of a molecule, in VASP (2 atoms): 34 s on 16 vCPUs (AMD EPYC).", "PBEsol single point of a film, in VASP, 2 runs (3 to 7 atoms): 116 to 391 s each on 16 vCPUs (AMD EPYC, Intel Xeon).", "PBEsol relaxation of a molecule, in VASP, 2 runs (2 atoms): 14 to 30 s each on 16 vCPUs (AMD EPYC).", "PBEsol single point of a molecule, in VASP (2 atoms): 14 s on 16 vCPUs (AMD EPYC).", "RPBE single point of a film, in VASP, 2 runs (3 to 7 atoms): 88 to 895 s each on 16 vCPUs (AMD EPYC).", "RPBE relaxation of a molecule, in VASP, 2 runs (2 atoms): 17 to 28 s each on 16 vCPUs (AMD EPYC).", "RPBE single point of a molecule, in VASP (2 atoms): 13 s on 16 vCPUs (AMD EPYC)."]}